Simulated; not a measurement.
{"formula": "SrCo2(PO4)2", "space_group": "P-1", "property": "Raman spectrum", "method": {"name": "harmonic modes at Γ, from force constants by displacements in r²SCAN+U, and Raman tensors by perturbation theory in PBEsol, with Placzek's formula for a powder's areas at 532 nm and 300 K, off resonance", "program": "The DFT code, with our own scripts for the modes, their symmetries and their areas", "known_error": "In our tests on 11 magnets with a gap, ten of them with a U, half of 62 measured Raman lines were met within 1.2%, and nine in ten within 3.8%."}, "notes": ["Strongest means of largest area. Widths aren't calculated, and a narrow line may stand taller.", "At third order the DFT code takes a magnet only in a GGA without a U, whose gap is usually far too narrow, and the response may then be several times too large. So the lines' areas, the permittivity and any longitudinal frequency are unsettled, and nothing that rests on them counts as a value.", "Only a few kinds of bond are examined in naming a mode's motion, so it may also stretch others.", "Scattering by magnons is left out.", "The remaining notes are on the crystal's structure and ground state.", "In our tests on oxides, the gap in r²SCAN with a U missed measured ones by 0.5 eV on average, and was about as often too wide as too narrow.", "r²SCAN+U can choose the wrong magnetic order, or give one to a crystal that really has none."], "caution": "Some of these results are doubtful; see the notes after them.", "structure": {"cell": {"a": 5.02, "b": 8.661, "c": 9.294, "alpha": 114.27, "beta": 102.92, "gamma": 92.97}, "sites": [["Sr", "2i", 0.225, 0.2336, 0.0531], ["Co", "2i", 0.1592, 0.4174, 0.706], ["Co", "2i", 0.3845, 0.1082, 0.4145], ["P", "2i", 0.106, 0.7805, 0.6894], ["P", "2i", 0.3066, 0.7081, 0.187], ["O", "2i", 0.0088, 0.3347, 0.8414], ["O", "2i", 0.0092, 0.6196, 0.7066], ["O", "2i", 0.0267, 0.9355, 0.8186], ["O", "2i", 0.0695, 0.2313, 0.4783], ["O", "2i", 0.3553, 0.7538, 0.0535], ["O", "2i", 0.4165, 0.7958, 0.6992], ["O", "2i", 0.423, 0.8662, 0.3588], ["O", "2i", 0.4406, 0.5568, 0.2007]], "relaxed_in": "r²SCAN+U (U = 2.3 eV on Co)", "starting_structure": "a calculated one from the Materials Project"}, "values": {"lines_allowed_by_symmetry": 39, "strongest_line_cm-1": null, "strongest_line_percent_of_area": null, "strongest_line_efficiency_1e-9_per_cm_per_sr": null, "total_efficiency_1e-9_per_cm_per_sr": null, "lines": [{"frequency_cm-1": 68, "symmetry": "Ag", "area_percent_of_strongest": null, "kinetic_energy_and_motion": "O 35%, Co 28%, Sr 21%"}, {"frequency_cm-1": 80, "symmetry": "Ag", "area_percent_of_strongest": null, "kinetic_energy_and_motion": "Co 32%, O 32%, Sr 22%"}, {"frequency_cm-1": 88, "symmetry": "Ag", "area_percent_of_strongest": null, "kinetic_energy_and_motion": "Co 44%, O 37%"}, {"frequency_cm-1": 99, "symmetry": "Ag", "area_percent_of_strongest": null, "kinetic_energy_and_motion": "O 50%, Co 35%"}, {"frequency_cm-1": 111, "symmetry": "Ag", "area_percent_of_strongest": null, "kinetic_energy_and_motion": "Co 39%, O 33%, Sr 20%"}, {"frequency_cm-1": 118, "symmetry": "Ag", "area_percent_of_strongest": null, "kinetic_energy_and_motion": "Sr 62%, O 21%"}, {"frequency_cm-1": 134, "symmetry": "Ag", "area_percent_of_strongest": null, "kinetic_energy_and_motion": "Sr 47%, O 30%, Co 21%"}, {"frequency_cm-1": 139, "symmetry": "Ag", "area_percent_of_strongest": null, "kinetic_energy_and_motion": "O 60%, Co 22%"}, {"frequency_cm-1": 143, "symmetry": "Ag", "area_percent_of_strongest": null, "kinetic_energy_and_motion": "O 42%, Sr 36%, Co 16%"}, {"frequency_cm-1": 144, "symmetry": "Ag", "area_percent_of_strongest": null, "kinetic_energy_and_motion": "O 64%, Sr 22%"}, {"frequency_cm-1": 168, "symmetry": "Ag", "area_percent_of_strongest": null, "kinetic_energy_and_motion": "O 57%, Co 25%"}, {"frequency_cm-1": 178, "symmetry": "Ag", "area_percent_of_strongest": null, "kinetic_energy_and_motion": "O 68%, Co 20%; turns PO₄ groups"}, {"frequency_cm-1": 195, "symmetry": "Ag", "area_percent_of_strongest": null, "kinetic_energy_and_motion": "O 36%, Co 29%, Sr 26%"}, {"frequency_cm-1": 235, "symmetry": "Ag", "area_percent_of_strongest": null, "kinetic_energy_and_motion": "O 44%, Co 40%"}, {"frequency_cm-1": 240, "symmetry": "Ag", "area_percent_of_strongest": null, "kinetic_energy_and_motion": "O 56%, Co 28%, P 15%"}, {"frequency_cm-1": 257, "symmetry": "Ag", "area_percent_of_strongest": null, "kinetic_energy_and_motion": "O 51%, Co 34%"}, {"frequency_cm-1": 266, "symmetry": "Ag", "area_percent_of_strongest": null, "kinetic_energy_and_motion": "O 58%, Co 36%"}, {"frequency_cm-1": 310, "symmetry": "Ag", "area_percent_of_strongest": null, "kinetic_energy_and_motion": "O 60%, Co 21%, P 17%"}, {"frequency_cm-1": 329, "symmetry": "Ag", "area_percent_of_strongest": null, "kinetic_energy_and_motion": "O 71%, Co 19%"}, {"frequency_cm-1": 346, "symmetry": "Ag", "area_percent_of_strongest": null, "kinetic_energy_and_motion": "O 50%, Co 34%, P 16%"}, {"frequency_cm-1": 360, "symmetry": "Ag", "area_percent_of_strongest": null, "kinetic_energy_and_motion": "O 79%, Co 17%"}, {"frequency_cm-1": 385, "symmetry": "Ag", "area_percent_of_strongest": null, "kinetic_energy_and_motion": "O 94%; bends PO₄ groups"}, {"frequency_cm-1": 408, "symmetry": "Ag", "area_percent_of_strongest": null, "kinetic_energy_and_motion": "O 83%; bends PO₄ groups"}, {"frequency_cm-1": 483, "symmetry": "Ag", "area_percent_of_strongest": null, "kinetic_energy_and_motion": "O 87%; bends PO₄ groups"}, {"frequency_cm-1": 525, "symmetry": "Ag", "area_percent_of_strongest": null, "kinetic_energy_and_motion": "O 77%, P 19%; bends PO₄ groups"}, {"frequency_cm-1": 539, "symmetry": "Ag", "area_percent_of_strongest": null, "kinetic_energy_and_motion": "O 88%; bends PO₄ groups"}, {"frequency_cm-1": 567, "symmetry": "Ag", "area_percent_of_strongest": null, "kinetic_energy_and_motion": "O 81%; bends PO₄ groups"}, {"frequency_cm-1": 597, "symmetry": "Ag", "area_percent_of_strongest": null, "kinetic_energy_and_motion": "O 69%, P 27%; bends PO₄ groups"}, {"frequency_cm-1": 606, "symmetry": "Ag", "area_percent_of_strongest": null, "kinetic_energy_and_motion": "O 74%, P 24%; bends PO₄ groups"}, {"frequency_cm-1": 628, "symmetry": "Ag", "area_percent_of_strongest": null, "kinetic_energy_and_motion": "O 76%, P 20%; bends PO₄ groups"}, {"frequency_cm-1": 648, "symmetry": "Ag", "area_percent_of_strongest": null, "kinetic_energy_and_motion": "O 79%, P 18%; bends PO₄ groups"}, {"frequency_cm-1": 944, "symmetry": "Ag", "area_percent_of_strongest": null, "kinetic_energy_and_motion": "O 83%, P 17%; stretches P–O"}, {"frequency_cm-1": 964, "symmetry": "Ag", "area_percent_of_strongest": null, "kinetic_energy_and_motion": "O 99%; stretches P–O symmetrically"}, {"frequency_cm-1": 990, "symmetry": "Ag", "area_percent_of_strongest": null, "kinetic_energy_and_motion": "O 77%, P 23%; stretches P–O"}, {"frequency_cm-1": 1004, "symmetry": "Ag", "area_percent_of_strongest": null, "kinetic_energy_and_motion": "O 61%, P 39%; stretches P–O antisymmetrically"}, {"frequency_cm-1": 1009, "symmetry": "Ag", "area_percent_of_strongest": null, "kinetic_energy_and_motion": "O 60%, P 40%; stretches P–O antisymmetrically"}, {"frequency_cm-1": 1070, "symmetry": "Ag", "area_percent_of_strongest": null, "kinetic_energy_and_motion": "O 59%, P 40%; stretches P–O antisymmetrically"}, {"frequency_cm-1": 1085, "symmetry": "Ag", "area_percent_of_strongest": null, "kinetic_energy_and_motion": "O 60%, P 40%; stretches P–O antisymmetrically"}, {"frequency_cm-1": 1134, "symmetry": "Ag", "area_percent_of_strongest": null, "kinetic_energy_and_motion": "O 57%, P 43%; stretches P–O antisymmetrically"}], "optical_modes_by_where_symmetry_allows_them": {"Raman": "39Ag", "infrared": "36Au"}, "mean_electronic_permittivity_in_PBEsol": null}, "ground_state": {"method": "r²SCAN+U", "program": "dft", "energy_above_hull_meV_per_atom": 0, "magnetic_order": "ferrimagnetic"}, "notes_on_the_results": {"notes": ["Those differ slightly, which adds to the error of any difference between the runs, and can by itself fail a check.", "By the unsettled areas, the line of largest area, at 1085 cm⁻¹ and of symmetry Ag, has an efficiency of 75.2 × 10⁻⁹ per cm and steradian, and 7% of the area of all the lines. Together, they have 1142 × 10⁻⁹ per cm and steradian.", "The line at 346 cm⁻¹ is 96% as strong as the strongest, so a small error could make them change places.", "In the vibration at 1085 cm⁻¹, with the largest move of an atom taken as 0.1 Å, the first-order changes of length include −0.11 to +0.16 Å for P–O (1.51 to 1.57 Å long, and changing most at 1.53), −0.08 to +0.02 Å for Co–O (1.94 to 2.03 Å long, and changing most at 1.94) and −0.03 to +0.05 Å for Sr–O (2.53 to 2.88 Å long, and changing most at 2.56).", "For the three strongest lines by the unsettled areas, the sites with at least 15% of the kinetic energy are: O2 (35%) and P1 (34%) in the Ag line at 1085 cm⁻¹; Co2 (23%) in the Ag line at 346 cm⁻¹; P2 (35%), O1 (34%) and O7 (15%) in the Ag line at 1009 cm⁻¹. An element's sites are numbered in the structure's order.", "With a least direct gap of only 0.80 eV in PBEsol, the Raman strengths are rough, and in our test a gap of 1.2 eV gave ZnO the wrong strongest line. They grow fast as a gap narrows, so any error in the gap shows in them, and a laser of 2.33 eV that is near the real gap, or above it, gives other strengths, by resonance.", "A separate calculation of its harmonic spectrum, by frozen waves, found no imaginary mode at its own wavevectors.", "The remaining notes are on the crystal's structure and ground state.", "Its opposed Co moments are equal, as in an antiferromagnet, and it counts as ferrimagnetic only because no symmetry relates their sites."]}, "run_times": {"this_property": ["r²SCAN+U finite-difference Γ-point phonons with their ground state (26 atoms, 36 k-points, spin-polarised): 2.0 h on 16 vCPUs (AMD EPYC).", "PBEsol single point (26 atoms, 36 k-points, spin-polarised): 14 s on 16 vCPUs (Intel Xeon).", "PBEsol DFPT Raman tensors and χ⁽²⁾ with their ground state (26 atoms, 45 k-points, 96-point k-mesh for the field's response in a reduced basis, spin-polarised): 84 min on 16 vCPUs (Intel Xeon).", "PBEsol single point, 2 runs (26 atoms, spin-polarised): 32 s (36 k-points) and 64 s (128 k-points) on 16 vCPUs (Intel Xeon).", "PBEsol single point with band energies, 2 runs (26 atoms, 128 k-points, spin-polarised): 52 s (bands at 43 k-points) and 88 s (bands at 238 k-points) on 16 vCPUs (AMD EPYC).", "Together these used 56 vCPU-hours."]}}